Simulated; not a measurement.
{"title": "Ti dissolved in ZrN", "series": ["Guests in ZrN, between the sites", "Guests in ZrN, on the Zr site", "Ti in conducting nitrides, between the sites", "Ti in conducting nitrides, on a metal's site"], "method": "Plane-wave PAW DFT in our DFT code, in a neutral periodic cell of the ideal crystal, of fixed size, at 0 K, with no zero-point energy or spin–orbit coupling. The learned potential PET-OMat-S 1.0 proposed starting structures, and gives none of the values. r²SCAN relaxed them with quicker settings: a 2×2×2 k-mesh, a smearing of 0.2 eV, coarser grids, larger cores for a host's late metals, and plane waves that fade out around 390 eV. r²SCAN's energies are single points at those structures, on a 6×6×6 mesh (interpolated from a coarser one) with that cutoff at 510 eV and a search for lower electronic and magnetic states, and are extrapolated from a smearing of 0.1 eV to none. PBEsol, RPBE and optB86b-vdW gave single points on the coarse mesh, with spin only where r²SCAN has moments and with those structures stretched to each one's own lattice, and take r²SCAN's correction for the mesh.", "definitions": "A solution energy is that of putting one guest atom in the crystal, and is positive where that costs energy. The guest comes from hexagonal close-packed Ti. A removed host atom goes to a reservoir at either of two limits. Each is where the host meets that pure element (hexagonal close-packed Zr; N₂ gas) or, if that comes first, where the other element's vacancies cost nothing. Each method has its own limits, which are named as in r²SCAN. These are outer bounds, which ignore antisites, the host's other compounds and any that the guest would form. A relaxation volume is by how much the defect would swell a free crystal, from the cell's pressure. The strain energy is roughly what that swelling would take off the solution energy, and hasn't been taken off. A route's highest saddle includes the making of any vacancy, and so is its activation energy in equilibrium, along its easiest direction. Routes and sites that aren't listed aren't compared, and may be lower.", "known_errors": "These solution energies haven't been checked against measurements. Interstitials' barriers in compounds haven't been checked against measurements. In compounds, activation energies were on average 51% off the measured ones, and 9 of 10 were too high. That misses our mark for the values. In tests, a final mesh 1.6 times as dense moved 9 solution energies by 0.03 eV on average (0.9% of their size, and 0.06 eV at most). Cells of twice the size moved 15 solution energies by 0.05 eV on average (1.4% of their size, and 0.19 eV at most). VASP in our DFT code's place moved 9 solution energies by 0.01 eV on average (0.3% of their size, and 0.03 eV at most).", "host": {"name": "ZrN", "structure": "rock salt", "space_group": "Fm-3m (225)", "r²SCAN lattice constants, Å": [4.586, 4.586, 4.586], "r²SCAN bulk modulus, GPa": 262, "supercell": "128 sites, at least 12.97 Å from their images", "formation energy, eV per atom": {"r²SCAN": -1.94, "PBEsol": -1.94, "RPBE": -1.54, "optB86b-vdW": -1.95}, "r²SCAN mean Bader charges, e": {"Zr": 1.98, "N": -1.98}, "r²SCAN chemical potentials, in eV from the pure elements'": {"Zr-rich (where N vacancies cost nothing)": {"Zr": -0.4, "N": -3.48}, "N-rich (where Zr vacancies cost nothing)": {"Zr": -2.62, "N": -1.26}}}, "sites": {"on the Zr site": {"solution energy, eV": {"against pure Zr": {"r²SCAN": 0.4, "PBEsol": 0.45, "RPBE": 0.41, "optB86b-vdW": 0.44}, "Zr-rich (where N vacancies cost nothing)": {"r²SCAN": 0.0, "PBEsol": -0.02, "RPBE": -0.04, "optB86b-vdW": 0.04}, "N-rich (where Zr vacancies cost nothing)": {"r²SCAN": -2.22, "PBEsol": -2.99, "RPBE": -2.01, "optB86b-vdW": -2.78}}, "agreement": "r²SCAN, PBEsol, RPBE and optB86b-vdW put its value against pure Zr from 0.40 to 0.45 eV, a spread of 12% of r²SCAN's value.", "in r²SCAN": {"guest's nearest atoms' distances, Å": {"N": [2.24, 2.24, 2.24, 2.24, 2.25, 2.25]}, "guest's Bader charge, e": 1.73, "guest's Bader volume, Å³": 9.0, "guest's moment, μB": 0.0, "relaxation volume, Å³": -4.4, "those distances in the perfect crystal, Å": {"N": [2.29, 2.29, 2.29, 2.29, 2.29, 2.29]}, "guest's distance from the site, Å": 0.0, "largest move of a host atom, Å": 0.05, "strain energy of the fixed cell, eV": 0.01, "atoms around the guest (x y z from it, Å)": "N -2.24 0.00 0.00; N 0.00 0.00 2.24; N 0.00 0.00 -2.24; N 0.00 -2.24 0.00; N 0.00 2.25 0.00; N 2.25 0.00 0.00; Zr -2.27 -2.27 0.00; Zr -2.27 0.00 -2.28; Zr -2.27 2.28 0.00; Zr -2.27 0.00 2.28; Zr 0.00 -2.27 -2.27; Zr 2.28 2.27 0.00; Zr 0.00 -2.27 2.27; Zr 2.28 -2.27 0.00; Zr 0.00 2.28 2.27; Zr 0.00 2.28 -2.27; Zr 2.28 0.00 2.27; Zr 2.28 0.00 -2.28"}}, "added, as an interstitial": {"solution energy, eV": {"r²SCAN": 8.25, "PBEsol": 8.1, "RPBE": 8.0, "optB86b-vdW": 8.03}, "agreement": "r²SCAN, PBEsol, RPBE and optB86b-vdW put it from 8.00 to 8.25 eV, a spread of 3% of r²SCAN's value.", "in r²SCAN": {"form": "The guest lies off the sites, 1.96 Å from the nearest.", "guest's nearest atoms' distances, Å": {"N": [1.98, 1.98, 1.98, 2.0], "Zr": [2.4, 2.41, 2.41, 2.41]}, "guest's Bader charge, e": 1.34, "guest's Bader volume, Å³": 7.5, "guest's moment, μB": 0.0, "relaxation volume, Å³": 20.1, "atoms around the guest (x y z from it, Å)": "N 1.13 1.13 -1.17; N -1.17 1.13 1.13; N 1.13 -1.17 1.13; N -1.15 -1.15 -1.15; Zr 1.39 1.38 1.39; Zr -1.41 1.37 -1.41; Zr 1.37 -1.41 -1.41; Zr -1.40 -1.41 1.37", "strain energy of the fixed cell, eV": 0.21}}}, "compared": {"Zr-rich (where N vacancies cost nothing)": {"lowest of these sites": {"r²SCAN": "Zr site", "PBEsol": "Zr site", "RPBE": "Zr site", "optB86b-vdW": "Zr site"}, "each route's highest saddle over the guest on its lowest site, eV": {"as an interstitial": {"r²SCAN": 8.94, "PBEsol": 8.79, "RPBE": 8.65, "optB86b-vdW": 8.64}, "by Zr vacancies": {"r²SCAN": 6.05, "PBEsol": 7.01, "RPBE": 5.55, "optB86b-vdW": 6.76}}, "lowest of these routes": {"r²SCAN": "by Zr vacancies", "PBEsol": "by Zr vacancies", "RPBE": "by Zr vacancies", "optB86b-vdW": "by Zr vacancies"}}, "N-rich (where Zr vacancies cost nothing)": {"lowest of these sites": {"r²SCAN": "Zr site", "PBEsol": "Zr site", "RPBE": "Zr site", "optB86b-vdW": "Zr site"}, "each route's highest saddle over the guest on its lowest site, or in a pair with a vacancy where that lies lower, eV": {"as an interstitial": {"r²SCAN": 11.26, "PBEsol": 11.86, "RPBE": 10.7, "optB86b-vdW": 11.55}, "by Zr vacancies": {"r²SCAN": 3.93, "PBEsol": 4.14, "RPBE": 3.66, "optB86b-vdW": 4.03}}, "such a pair's depth under the lowest site, with its vacancy paid for and with no clusters, eV": {"on Zr sites": {"r²SCAN": 0.09, "PBEsol": 0.1, "RPBE": 0.09, "optB86b-vdW": 0.09}}, "lowest of these routes": {"r²SCAN": "by Zr vacancies", "PBEsol": "by Zr vacancies", "RPBE": "by Zr vacancies", "optB86b-vdW": "by Zr vacancies"}}}, "run_times": ["r²SCAN relaxation of the perfect supercell, in our DFT code (128 atoms): 57 s on 16 vCPUs (AMD EPYC).", "r²SCAN single points at the full cutoff, on the fine mesh with a search for lower electronic states, and on the coarse mesh, in our DFT code, 4 runs (128 to 129 atoms): 776 to 2,335 s each on 16 vCPUs (AMD EPYC, Intel Xeon).", "single points in PBEsol, RPBE, optB86b-vdW, in our DFT code, 3 runs (128 to 129 atoms): 121 to 541 s each on 8 vCPUs (AMD EPYC).", "relaxations of a reference crystal or molecule in each functional, in our DFT code, 8 runs (2 atoms): 6 to 15 s each on 8 vCPUs (AMD EPYC).", "a search for single sites' forms with the learned potential PET-OMat-S 1.0, which only proposes structures (128 atoms): 125 s on 4 vCPUs (AMD EPYC).", "r²SCAN relaxations of one site, in our DFT code (128 atoms): 241 s on 8 vCPUs (AMD EPYC).", "r²SCAN single points at the full cutoff, on the fine mesh with a search for lower electronic states, and on the coarse mesh, in our DFT code (128 atoms): 899 s on 32 vCPUs (Intel Xeon).", "a search for forms and paths with the learned potential PET-OMat-S 1.0, which only proposes structures (129 atoms): 538 s on 8 vCPUs (AMD EPYC).", "a stretch of the search for the lowest path, which is many r²SCAN relaxations and elastic bands, in our DFT code (129 atoms): 2,826 s on 16 vCPUs (AMD EPYC).", "single points in HSE06, in our DFT code (129 atoms): 53 s on one H200."]}